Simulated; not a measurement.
{"formula": "AgMg2InS4", "space_group": "I-42m", "property": "electronic permittivity and Born charges", "method": {"name": "HSE06 perturbation theory, with the ions held, on the structure from r²SCAN", "program": "dft", "known_error": "In our tests of HSE06 on 19 crystals without moments, the electronic permittivity was typically 2% from the measured one, and at worst 35% too low."}, "notes": ["The indices and the reflectance, at normal incidence, hold well below the gap and above the vibrations, and the polarisability is by Clausius and Mossotti's relation. A single permittivity is a mean over directions, and the single index and the reflectance follow from the mean electronic permittivity. The principal indices are listed lowest first, and the birefringence is their spread.", "Tensors have x along a and y in the plane of a and b, and a Born tensor is that of the atom at its site's listed position, with a row for each direction of the field.", "The structure's stability wasn't tested in HSE06.", "The remaining notes are on the crystal's structure and ground state.", "r²SCAN puts Cu's and Ag's filled d levels too high, so such a compound's gap is typically 0.6 to 1.1 eV too narrow, and can close."], "structure": {"cell": {"a": 5.796, "c": 11.246}, "sites": [["Ag", "2a", 0, 0, 0], ["Mg", "4d", 0, 0.5, 0.25], ["In", "2b", 0, 0, 0.5], ["S", "8i", 0.2429, 0.2429, 0.3698]], "relaxed_in": "r²SCAN", "starting_structure": "a calculated one from the Alexandria database"}, "values": {"electronic_permittivity": 4.62, "refractive_index": 2.15, "principal_refractive_indices": [2.133, 2.156, 2.156], "birefringence": 0.023, "reflectance_below_the_gap": 0.133, "electronic_polarisability_Å3_per_formula_unit": 24.6, "electronic_permittivity_tensor": [[4.65, 0, 0], [0, 4.65, 0], [0, 0, 4.55]], "born_charges_e": [{"site": "Ag", "mean": 1.03, "tensor": [[1.11, 0, 0], [0, 1.11, 0], [0, 0, 0.86]]}, {"site": "Mg", "mean": 1.96, "tensor": [[1.9, 0.2, 0], [-0.2, 1.9, 0], [0, 0, 2.07]]}, {"site": "In", "mean": 2.76, "tensor": [[2.79, 0, 0], [0, 2.79, 0], [0, 0, 2.71]]}, {"site": "S", "mean": -1.93, "tensor": [[-1.92, -0.06, 0.29], [-0.06, -1.92, 0.29], [0.17, 0.17, -1.93]]}]}, "ground_state": {"method": "r²SCAN", "program": "dft", "energy_above_hull_meV_per_atom": 15, "magnetic_order": "none"}, "run_times": {"this_property": ["HSE06 single point (8 atoms, 3×3×3 k-mesh): 21 s on 16 vCPUs (AMD EPYC).", "HSE06 DFPT permittivity and Born charges with their ground state (8 atoms, 3×3×3 k-mesh, 4×4×4 k-mesh for the field's response in a reduced basis, 2×2×2 k-mesh for the exact exchange in that response): 15 min on 16 vCPUs (Intel Xeon).", "Together these used 4.0 vCPU-hours."]}}